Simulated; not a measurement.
{"formula": "AuZn2Ga8", "space_group": "C2/m", "property": "electric field gradients and quadrupole couplings", "method": {"name": "r²SCAN", "program": "dft", "known_error": "These runs use's own PAW data, which differ from the ground state's."}, "notes": ["The gradients are for atoms at rest. Vzz is the tensor's principal value of largest size. A coupling is the size of eQVzz/h, for the isotope's tabulated quadrupole moment Q (Stone, IAEA, INDC(NDS)-0833, 2021). A site's number counts its element's sites in the structure's order.", "Spin–orbit coupling is left out, which can move the gradients at and beside Au. In our tests it moved some heavy elements' by next to nothing, and Bi's in Bi₂Se₃ by over half."], "caution": "Some of these results are doubtful; see the notes after them.", "values": {"sites": {"Au": {"Vzz_1e21_V_per_m2": 3.66, "asymmetry": 0.8, "Vzz_axis": "along b", "isotope": "197Au", "quadrupole_coupling_size_MHz": 48.4, "highest_NQR_line_MHz": 26.6}, "Zn": {"Vzz_1e21_V_per_m2": 5.18, "asymmetry": 0.54, "isotope": "67Zn", "quadrupole_coupling_size_MHz": 15.3, "highest_NQR_line_MHz": 4.36}, "Ga1": {"Vzz_1e21_V_per_m2": -5.94, "asymmetry": 0.35, "isotope": "69Ga", "quadrupole_coupling_size_MHz": 24.6, "highest_NQR_line_MHz": 12.5}, "Ga2": {"Vzz_1e21_V_per_m2": -6.8, "asymmetry": 0.11, "isotope": "69Ga", "quadrupole_coupling_size_MHz": 28.1, "highest_NQR_line_MHz": 14.1}, "Ga3": {"Vzz_1e21_V_per_m2": 2.19, "asymmetry": 0.69, "isotope": "69Ga", "quadrupole_coupling_size_MHz": 9.07, "highest_NQR_line_MHz": 4.88}}}, "structure": {"cell": {"a": 10.662, "b": 8.256, "c": 4.741, "beta": 101.98}, "sites": [["Au", "2a", 0, 0, 0], ["Zn", "4i", 0.1274, 0, 0.5651], ["Ga", "4i", 0.2512, 0, 0.151], ["Ga", "4i", 0.373, 0, 0.7183], ["Ga", "8j", 0.0648, 0.2872, 0.778]], "relaxed_in": "r²SCAN", "starting_structure": "a calculated one from the Alexandria database"}, "ground_state": {"method": "r²SCAN", "program": "dft", "energy_above_hull_meV_per_atom": 105, "magnetic_order": "none"}, "notes_on_the_results": {"notes": ["At Au, a coarser mesh of k-points changes the gradient by 14%.", "By Löwdin's projections in the DFT code, Au's d orbitals hold 9.57 electrons, and dxy + dx²−y² − (dxz + dyz)/2 − dz² is +0.01, with z along the axis of Vzz. These counts move charge from anions to cations, so they compare only between sites with like neighbours, and to about 0.03 electron. A positive imbalance makes Vzz more positive, but uneven p orbitals, which aren't counted, often outweigh it.", "The gradient at Au is less sure than the known error says. Those of linear gold(I) were 11 to 38% too small, and those of square-planar gold(III) up to 1.9 mm/s off, most of all where the measured one is near zero.", "At Zn, Ga1, Ga2 and Ga3, a coarser mesh of k-points may change the gradient by up to a quarter, or by 0.04 × 10²¹ V/m² where it is small."]}, "run_times": {"this_property": ["r²SCAN single point with electric field gradients (11 atoms, 1,000 k-points): 1.9 min on 4 vCPUs (Intel Xeon).", "r²SCAN single point with electric field gradients on a coarser k-mesh as a check (11 atoms, 432 k-points): 85 s on 4 vCPUs (Intel Xeon).", "r²SCAN single point (11 atoms, 432 k-points): 27 s on 16 vCPUs (Intel Xeon).", "Together these used 20 vCPU-minutes."]}}